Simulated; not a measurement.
{"formula": "Ni3Sb2", "space_group": "Ibam", "property": "optical response and colour of a metal", "method": {"name": "r²SCAN", "program": "dft", "known_error": "In our tests on 21 metals, its reflectance near 633 nm missed the measured one by 4 percentage points in the median, but by 19 to 28 in copper, TiN and AuAl₂, and in an earlier test by 38 in VN."}, "notes": ["The spectrum is that of independent particles, without local fields or spin–orbit coupling. The free electrons' damping isn't calculated, but taken as 0.1 eV. The transitions between bands are smeared by 0.1 eV, and their lifetimes, which would smooth peaks and dips, are left out.", "A reflectance is a flat surface's at normal incidence, and the colour is that of its mirror reflection in daylight. They and ε are means over polarisations. The film is free-standing and has that mean ε, and the sunlight is AM1.5G. The sphere is far smaller than the wavelength, and a value for a range is a mean over photon energy.", "The lowest plasmon is taken as the first energy at which ε₁ rises through zero with an ε₂ under 2, or under 5 if that zero is sharp. The strongest peak of energy loss can lie far higher. Over 8 eV ε₁ often grazes zero, so the plasmon can be many eV wide, and another zero could have counted. Its energy hasn't been tested against measurement."], "structure": {"cell": {"a": 6.136, "b": 10.391, "c": 4.934}, "sites": [["Ni", "4a", 0, 0, 0.25], ["Ni", "8j", 0.1426, 0.4026, 0], ["Sb", "8j", 0.2442, 0.1521, 0]], "relaxed_in": "r²SCAN", "starting_structure": "a guess, made by putting other elements into another crystal's structure, and relaxing or resizing it with learned potentials"}, "values": {"unscreened_plasma_energy_of_free_electrons_eV": 3.93, "least_unscreened_plasma_energy_over_polarisations_eV": 3.63, "polarisation_of_plasmon_and_onset": "along b", "lowest_plasmon_eV": 17.56, "interband_onset_eV": null, "reflectance_percent": {"450 nm": 54, "550 nm": 57, "633 nm": 59, "650 nm": 59}, "permittivity_at_633_nm": {"ε1": -4.3, "ε2": 22}, "interband_ε2": {"0.5 eV": 56, "0.75 eV": 55, "1 eV": 52, "1.25 eV": 39, "1.5 eV": 32, "2 eV": 22, "3 eV": 13, "5 eV": 7.0}, "plasmonic_quality_−ε1/ε2_at_633_nm": 0.2, "colour_CIELAB": {"L*": 80, "a*": 0, "b*": 3, "C*": 3}, "sunlight_absorbed_by_an_opaque_piece_percent": 38, "daylight_through_a_10_nm_film_percent": 22, "width_of_hyperbolic_range_eV": 0.0, "absorption_of_a_small_sphere_in_water_um2_per_um3": {"400 to 700 nm": 15, "700 to 1350 nm": 4.1}, "mean_interband_ε2_from_800_to_2500_nm": 47}, "ground_state": {"method": "r²SCAN", "program": "dft", "energy_above_hull_meV_per_atom": 84, "magnetic_order": "none"}, "notes_on_the_results": {"notes": ["The free electrons' plasma energy is 3.93 eV (3.6 along a, 4.2 along b and 4.0 along c). The plasmon is given for light polarised along b, where the crystal conducts best. That polarisation's ε₁ first rises through zero at 3.07 eV, but with an ε₂ of 13 that is too damped to count as a plasmon. The lowest zero that is sharp, or has little loss, is the plasmon at 17.56 eV.", "For light polarised along b, the ε₂ of the transitions between bands is already over 1 at 0.3 eV, the lowest energy that is looked at, so no onset is given. A clear window, in which it stays under 1 just above the plasmon, is looked for only where the plasmon lies under 5 eV.", "At 633 nm, by axis, ε is 1.1 + 20i along a, −5.7 + 19i along b and −8.4 + 27i along c. Depending on the polarisation, it reflects 53% along a, 59% along b and 65% along c, a contrast of 11 points by the unrounded values.", "The absorption of a small sphere of it in water has no strong, clear peak between 0.5 and 5 eV, but rises to 77 μm² per μm³ by 5 eV. The sphere's plasmon needs ε₁ near −3.5 and a small ε₂.", "From 7.24 eV to 7.95 eV, ε₁ is negative for one polarisation and positive for another, and that is the widest of several such stretches. But to count as hyperbolic it has to be larger in size than ε₂ in both, and no such range is 0.05 eV wide. Within that stretch it comes nearest at 7.56 eV, where ε is 0.82 + 4.7i along a, −1.4 + 4.5i along b and −0.87 + 4.7i along c."]}, "run_times": {"this_property": ["r²SCAN single point with independent-particle optics (10 atoms, 432 k-points, 163 bands, k·p interpolation between the k-points): 4.1 min on 4 vCPUs (Intel Xeon)."]}}